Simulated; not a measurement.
{"formula": "RbKAu4As2", "space_group": "I-4", "property": "effective masses", "method": {"name": "r²SCAN+rVV10 without spin–orbit coupling or phonons, as the bare bands' conductivity masses, averaged over each edge's carriers at 300 K", "program": "The DFT code and BoltzTraP2 26.3.1", "known_error": "In our tests against HSE06 with spin–orbit coupling, r²SCAN's mean masses were 8% off for the electrons of 12 semiconductors and 13% off for the holes of nine, which were mostly too light."}, "notes": ["A carrier's mass is the harmonic mean over directions.", "The distance to the next band is the least at one k-point, among the states within 0.1 eV of the edge.", "Spin–orbit coupling on its heavy atoms can change the masses markedly.", "Spin–orbit coupling splits a degenerate valence top, and can make the holes' density-of-states mass lighter.", "Coordinates of k are in the reciprocal axes of the conventional cell.", "The remaining notes are on the crystal's structure and ground state.", "With spin–orbit coupling a gap in r²SCAN+rVV10 is usually too narrow, so it needn't be nearer the real one than the gap without."], "caution": "The crystal's structure or ground state is in some doubt; see the notes after the results.", "values": {"electron_mass_mₑ": 0.3, "electron_masses_by_direction_mₑ": {"in the ab plane": 0.73, "along c": 0.14}, "electron_density_of_states_mass_mₑ": 1.2, "effective_density_of_conduction_states_at_300_K_per_cm3": 3.2e+19, "conduction_bottom_at": "near k = (0.41, 0.08, 1)", "distance_to_the_next_conduction_band_eV": 0.82, "hole_mass_mₑ": 0.3, "hole_masses_by_direction_mₑ": {"in the ab plane": 0.22, "along c": 1.1}, "hole_density_of_states_mass_mₑ": 1.1, "effective_density_of_valence_states_at_300_K_per_cm3": 2.9e+19, "valence_top_at": "Γ", "distance_to_the_next_valence_band_eV": 0.0}, "structure": {"cell": {"a": 5.667, "c": 15.786}, "sites": [["Rb", "2a", 0, 0, 0], ["K", "2c", 0, 0.5, 0.25], ["Au", "8g", 0.0311, 0.2492, 0.6255], ["As", "2b", 0, 0, 0.5], ["As", "2d", 0, 0.5, 0.75]], "relaxed_in": "r²SCAN+rVV10", "starting_structure": "a calculated one from the Open Quantum Materials Database"}, "ground_state": {"method": "r²SCAN+rVV10", "program": "dft", "energy_above_hull_meV_per_atom": 108, "magnetic_order": "none"}, "notes_on_the_results": {"notes": ["Two bands meet at the valence top, to within 5 meV.", "The remaining notes are on the crystal's structure and ground state.", "At its size, the gap in r²SCAN+rVV10 is typically 20 to 40% too narrow, by our tests, and can be under half the real one."]}, "run_times": {"this_property": ["r²SCAN+rVV10 single point with band energies, 2 runs (8 atoms, 100 k-points): 15 s (bands at 1 k-point) and 27 s (bands at 34 k-points) on 4 vCPUs (Intel Xeon).", "r²SCAN+rVV10 single point with band energies, 5 runs (8 atoms, 100 k-points): from 25 s (bands at 231 k-points) to 45 s (bands at 320 k-points) on 16 vCPUs (Intel Xeon), summing to 2.9 min.", "BoltzTraP2, band interpolation and Boltzmann transport (8 atoms, 4 bands, 750 irreducible k-points): 24 s on 4 vCPUs (AMD EPYC).", "Together these used 50 vCPU-minutes."]}}